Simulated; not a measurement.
{"formula": "Sr2AgAuAs2", "space_group": "P-6m2", "property": "optical response and colour of a metal", "method": {"name": "r²SCAN+rVV10", "program": "dft", "known_error": "In our tests on 21 metals, its reflectance near 633 nm missed the measured one by 4 percentage points in the median, but by 19 to 28 in copper, TiN and AuAl₂, and in an earlier test by 38 in VN."}, "notes": ["The spectrum is that of independent particles, without local fields or spin–orbit coupling. The free electrons' damping isn't calculated, but taken as 0.1 eV. The transitions between bands are smeared by 0.1 eV, and their lifetimes, which would smooth peaks and dips, are left out.", "A reflectance is a flat surface's at normal incidence, and the colour is that of its mirror reflection in daylight. They and ε are means over polarisations. The film is free-standing and has that mean ε, and the sunlight is AM1.5G. The sphere is far smaller than the wavelength, and a value for a range is a mean over photon energy."], "caution": "Some of these results are doubtful; see the notes after them.", "structure": {"cell": {"a": 4.493, "c": 8.368}, "sites": [["Sr", "2g", 0, 0, 0.2505], ["Ag", "1c", "1/3", "2/3", 0], ["Au", "1f", "2/3", "1/3", 0.5], ["As", "1d", "1/3", "2/3", 0.5], ["As", "1e", "2/3", "1/3", 0]], "relaxed_in": "r²SCAN+rVV10", "starting_structure": "a calculated one from the Open Quantum Materials Database"}, "values": {"unscreened_plasma_energy_of_free_electrons_eV": null, "polarisation_of_plasmon_and_onset": "none, as they are those of the mean ε", "lowest_plasmon_eV": null, "interband_onset_eV": null, "reflectance_percent": {"450 nm": 49, "550 nm": 47, "633 nm": 38, "650 nm": 37}, "permittivity_at_633_nm": {"ε1": 15, "ε2": 5.1}, "interband_ε2": {"0.5 eV": 6.1, "0.75 eV": 8.0, "1 eV": 6.1, "1.25 eV": 5.7, "1.5 eV": 5.7, "2 eV": 5.2, "3 eV": 13, "5 eV": 7.4}, "colour_CIELAB": {"L*": 73, "a*": -7, "b*": -4, "C*": 8}, "sunlight_absorbed_by_an_opaque_piece_percent": 61, "daylight_through_a_10_nm_film_percent": 28, "width_of_hyperbolic_range_eV": 0.0, "absorption_of_a_small_sphere_in_water_um2_per_um3": {"400 to 700 nm": 9.0, "700 to 1350 nm": 2.4}, "mean_interband_ε2_from_800_to_2500_nm": 6.4}, "ground_state": {"method": "r²SCAN+rVV10", "program": "dft", "energy_above_hull_meV_per_atom": 1, "magnetic_order": "none"}, "notes_on_the_results": {"notes": ["In this method it is a semimetal, whose few free carriers depend on how the Fermi level is smeared. Their plasma energy comes out about 0.7 eV (0.9 across c and 0.3 along c), which is too rough to count as a value, and the plasmon gets none either.", "Up to 8 eV, the mean ε₂ of the transitions between bands has local peaks of 8.0 at 0.8 eV and 21 at 2.5 eV. It is already over 1 at 0.3 eV, the lowest energy that is looked at, so no onset is given.", "The absorption of a small sphere of it in water has no strong, clear peak between 0.5 and 5 eV, but rises to 60 μm² per μm³ by 5 eV. The sphere's plasmon needs ε₁ near −3.5 and a small ε₂.", "From 5.81 eV to 7.54 eV, ε₁ is negative for one polarisation and positive for another, and that is the widest of several such stretches. But to count as hyperbolic it has to be larger in size than ε₂ in both, and no such range is 0.05 eV wide. Within that stretch it comes nearest at 6.48 eV, where ε is −0.90 + 4.5i across c and 1.3 + 3.9i along c."]}, "run_times": {"this_property": ["r²SCAN+rVV10 single point with independent-particle optics (6 atoms, 600 k-points, 97 bands, k·p interpolation between the k-points): 68 s on 4 vCPUs (AMD EPYC)."]}}